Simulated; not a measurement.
{"series": "A film of a polar (Pca2₁) fluorite-type crystal (001), 8 cation planes thick, at the polar bulk's lattice, between Mo(110) electrodes", "what_changes": "the film", "about": "These values are gathered from the members' own records, and the series may have further members that aren't given here. A pair of members is compared in the methods that have both. The methods disagree on it if two put it in opposite orders, each by more than any stated margin, and it's otherwise too close to tell if one is within that margin. Signs are counted likewise. A percentage is null where the mean size is within the margin. Agreement between methods doesn't show that they're right.", "quantities": [{"quantity": "the electron barrier at the top electrode, with the polarisation pointing towards it, with HSE06's band edges, in eV", "methods_and_checks": ["Each is a shorted, periodic stack at 0 K, relaxed in r²SCAN+rVV10 in VASP from one domain, with interfaces that the learned potential PET-MAD proposed. The other methods are single points on that structure. The electrodes are strained onto the film, by amounts and in cells that can differ between members. An alloy is one ordered arrangement. A stack with an electrode of pure Fe, Co or Ni has collinear spin, and any other has no spin, even if it's magnetic. A barrier is the distance from the Fermi level to the film's band edge, extrapolated to its outermost cations along the straight line of the electrostatic potential at its middle's atoms, whose slope is the field. In a polar (001) fluorite that line is fitted with a tail from each face, which falls to 31% a plane, so its field is the one that the middle would have without the faces' distortions. The values with HSE06's edges are r²SCAN+rVV10's, moved by HSE06's shift of the edge in the film's bulk, so for one bulk their changes are r²SCAN+rVV10's own. These ideal interfaces miss our marks against measured ones, which are rough, oxidised and full of defects. Our 52 barriers with HSE06's edges are a mean of 0.6 eV (28%) off, counting three that we couldn't calculate as wholly wrong, and their changes between electrodes 0.47 eV (94%), with 71% of signs right. In GaN the Fermi level always came out too near the valence band, by up to 1.2 eV. In our own tests, HSE06 in the whole stack differed from its edges alone by a mean of 0.15 eV, and by up to 0.7 (25%). An electrode twice as thick moved two stacks' barriers by up to 0.07 eV (3%), and Quantum ESPRESSO matched VASP's PBEsol barriers to a mean of 0.01 eV (under 1%). Faces of nearly the same energy can have very different barriers, and the search can miss a lower one. Between HfO₂, Hf₀.₅Zr₀.₅O₂ and ZrO₂ on one electrode, beyond the usual shift between those films, 30% of the barriers differed by over 0.25 eV (14% of their mean), and the worst by 2.5 eV, which can reverse the change on switching. So such a difference may come from the face that was found, and not from the film or electrode."], "members": [{"member": "HfO₂", "note": "Its cell has 79 Å², with an electrode strained by up to 2%.", "HSE06's edges on r²SCAN+rVV10's line-up": 2.8}, {"member": "Hf₀.₅Zr₀.₅O₂", "note": "Its cell has 79 Å², with an electrode strained by up to 3%. The film is reconstructed at the face that the polarisation points towards, which can move a barrier by several tenths of an eV.", "HSE06's edges on r²SCAN+rVV10's line-up": 1.92}, {"member": "ZrO₂", "note": "Its cell has 80 Å², with an electrode strained by up to 3%. The film is reconstructed at the face that the polarisation points towards, which can move a barrier by several tenths of an eV.", "HSE06's edges on r²SCAN+rVV10's line-up": 1.8}]}, {"quantity": "the electron barrier at the top electrode, with the polarisation pointing towards it, in eV", "methods_and_checks": ["Each is a shorted, periodic stack at 0 K, relaxed in r²SCAN+rVV10 in VASP from one domain, with interfaces that the learned potential PET-MAD proposed. The other methods are single points on that structure. The electrodes are strained onto the film, by amounts and in cells that can differ between members. An alloy is one ordered arrangement. A stack with an electrode of pure Fe, Co or Ni has collinear spin, and any other has no spin, even if it's magnetic. A barrier is the distance from the Fermi level to the film's band edge, extrapolated to its outermost cations along the straight line of the electrostatic potential at its middle's atoms, whose slope is the field. In a polar (001) fluorite that line is fitted with a tail from each face, which falls to 31% a plane, so its field is the one that the middle would have without the faces' distortions. These ideal interfaces miss our marks against measured ones, which are rough, oxidised and full of defects. Our 52 barriers with HSE06's edges are a mean of 0.6 eV (28%) off, counting three that we couldn't calculate as wholly wrong, and their changes between electrodes 0.47 eV (94%), with 71% of signs right. In GaN the Fermi level always came out too near the valence band, by up to 1.2 eV. In our own tests, HSE06 in the whole stack differed from its edges alone by a mean of 0.15 eV, and by up to 0.7 (25%). An electrode twice as thick moved two stacks' barriers by up to 0.07 eV (3%), and Quantum ESPRESSO matched VASP's PBEsol barriers to a mean of 0.01 eV (under 1%). Faces of nearly the same energy can have very different barriers, and the search can miss a lower one. Between HfO₂, Hf₀.₅Zr₀.₅O₂ and ZrO₂ on one electrode, beyond the usual shift between those films, 30% of the barriers differed by over 0.25 eV (14% of their mean), and the worst by 2.5 eV, which can reverse the change on switching. So such a difference may come from the face that was found, and not from the film or electrode."], "members": [{"member": "HfO₂", "note": "Its cell has 79 Å², with an electrode strained by up to 2%.", "r²SCAN+rVV10": 2.37, "PBEsol": 2.08, "LDA": 2.0, "RPBE": 2.21, "TASK": 2.87}, {"member": "Hf₀.₅Zr₀.₅O₂", "note": "Its cell has 79 Å², with an electrode strained by up to 3%. The film is reconstructed at the face that the polarisation points towards, which can move a barrier by several tenths of an eV.", "r²SCAN+rVV10": 1.49, "PBEsol": 1.26, "LDA": 1.2, "RPBE": 1.33, "TASK": 1.8}, {"member": "ZrO₂", "note": "Its cell has 80 Å², with an electrode strained by up to 3%. The film is reconstructed at the face that the polarisation points towards, which can move a barrier by several tenths of an eV.", "r²SCAN+rVV10": 1.39, "PBEsol": 1.17, "LDA": 1.11, "RPBE": 1.22, "TASK": 1.68}], "agreement": {"margin": 0.05, "all methods": {"on_each_member's_sign": {"agree": 3, "disagree": 0}, "on_each_pair's_order": {"agree": 3, "disagree": 0}}, "PBEsol against r²SCAN+rVV10": {"on_each_member's_sign": {"agree": 3, "disagree": 0}, "on_each_pair's_order": {"agree": 3, "disagree": 0}, "mean_difference": -0.247, "mean_absolute_difference_as_percent_of_the_mean_size": 14.1, "mean_absolute_difference_in_changes_between_members_as_percent_of_their_mean_size": 7.1}, "LDA against r²SCAN+rVV10": {"on_each_member's_sign": {"agree": 3, "disagree": 0}, "on_each_pair's_order": {"agree": 3, "disagree": 0}, "mean_difference": -0.313, "mean_absolute_difference_as_percent_of_the_mean_size": 17.9, "mean_absolute_difference_in_changes_between_members_as_percent_of_their_mean_size": 9.2}, "RPBE against r²SCAN+rVV10": {"on_each_member's_sign": {"agree": 3, "disagree": 0}, "on_each_pair's_order": {"agree": 3, "disagree": 0}, "mean_difference": -0.163, "mean_absolute_difference_as_percent_of_the_mean_size": 9.3, "mean_absolute_difference_in_changes_between_members_as_percent_of_their_mean_size": 1.0}, "TASK against r²SCAN+rVV10": {"on_each_member's_sign": {"agree": 3, "disagree": 0}, "on_each_pair's_order": {"agree": 3, "disagree": 0}, "mean_difference": 0.367, "mean_absolute_difference_as_percent_of_the_mean_size": 21.0, "mean_absolute_difference_in_changes_between_members_as_percent_of_their_mean_size": 21.4}}}, {"quantity": "the electron barrier at the top electrode, with the polarisation pointing away from it, with HSE06's band edges, in eV", "methods_and_checks": ["Each is a shorted, periodic stack at 0 K, relaxed in r²SCAN+rVV10 in VASP from one domain, with interfaces that the learned potential PET-MAD proposed. The other methods are single points on that structure. The electrodes are strained onto the film, by amounts and in cells that can differ between members. An alloy is one ordered arrangement. A stack with an electrode of pure Fe, Co or Ni has collinear spin, and any other has no spin, even if it's magnetic. A barrier is the distance from the Fermi level to the film's band edge, extrapolated to its outermost cations along the straight line of the electrostatic potential at its middle's atoms, whose slope is the field. In a polar (001) fluorite that line is fitted with a tail from each face, which falls to 31% a plane, so its field is the one that the middle would have without the faces' distortions. The values with HSE06's edges are r²SCAN+rVV10's, moved by HSE06's shift of the edge in the film's bulk, so for one bulk their changes are r²SCAN+rVV10's own. These ideal interfaces miss our marks against measured ones, which are rough, oxidised and full of defects. Our 52 barriers with HSE06's edges are a mean of 0.6 eV (28%) off, counting three that we couldn't calculate as wholly wrong, and their changes between electrodes 0.47 eV (94%), with 71% of signs right. In GaN the Fermi level always came out too near the valence band, by up to 1.2 eV. In our own tests, HSE06 in the whole stack differed from its edges alone by a mean of 0.15 eV, and by up to 0.7 (25%). An electrode twice as thick moved two stacks' barriers by up to 0.07 eV (3%), and Quantum ESPRESSO matched VASP's PBEsol barriers to a mean of 0.01 eV (under 1%). Faces of nearly the same energy can have very different barriers, and the search can miss a lower one. Between HfO₂, Hf₀.₅Zr₀.₅O₂ and ZrO₂ on one electrode, beyond the usual shift between those films, 30% of the barriers differed by over 0.25 eV (14% of their mean), and the worst by 2.5 eV, which can reverse the change on switching. So such a difference may come from the face that was found, and not from the film or electrode."], "members": [{"member": "HfO₂", "note": "Its cell has 79 Å², with an electrode strained by up to 2%.", "HSE06's edges on r²SCAN+rVV10's line-up": 2.36}, {"member": "Hf₀.₅Zr₀.₅O₂", "note": "Its cell has 79 Å², with an electrode strained by up to 3%. The film is reconstructed at the face that the polarisation points towards, which can move a barrier by several tenths of an eV.", "HSE06's edges on r²SCAN+rVV10's line-up": 1.99}, {"member": "ZrO₂", "note": "Its cell has 80 Å², with an electrode strained by up to 3%. The film is reconstructed at the face that the polarisation points towards, which can move a barrier by several tenths of an eV.", "HSE06's edges on r²SCAN+rVV10's line-up": 1.83}]}, {"quantity": "the electron barrier at the top electrode, with the polarisation pointing away from it, in eV", "methods_and_checks": ["Each is a shorted, periodic stack at 0 K, relaxed in r²SCAN+rVV10 in VASP from one domain, with interfaces that the learned potential PET-MAD proposed. The other methods are single points on that structure. The electrodes are strained onto the film, by amounts and in cells that can differ between members. An alloy is one ordered arrangement. A stack with an electrode of pure Fe, Co or Ni has collinear spin, and any other has no spin, even if it's magnetic. A barrier is the distance from the Fermi level to the film's band edge, extrapolated to its outermost cations along the straight line of the electrostatic potential at its middle's atoms, whose slope is the field. In a polar (001) fluorite that line is fitted with a tail from each face, which falls to 31% a plane, so its field is the one that the middle would have without the faces' distortions. These ideal interfaces miss our marks against measured ones, which are rough, oxidised and full of defects. Our 52 barriers with HSE06's edges are a mean of 0.6 eV (28%) off, counting three that we couldn't calculate as wholly wrong, and their changes between electrodes 0.47 eV (94%), with 71% of signs right. In GaN the Fermi level always came out too near the valence band, by up to 1.2 eV. In our own tests, HSE06 in the whole stack differed from its edges alone by a mean of 0.15 eV, and by up to 0.7 (25%). An electrode twice as thick moved two stacks' barriers by up to 0.07 eV (3%), and Quantum ESPRESSO matched VASP's PBEsol barriers to a mean of 0.01 eV (under 1%). Faces of nearly the same energy can have very different barriers, and the search can miss a lower one. Between HfO₂, Hf₀.₅Zr₀.₅O₂ and ZrO₂ on one electrode, beyond the usual shift between those films, 30% of the barriers differed by over 0.25 eV (14% of their mean), and the worst by 2.5 eV, which can reverse the change on switching. So such a difference may come from the face that was found, and not from the film or electrode."], "members": [{"member": "HfO₂", "note": "Its cell has 79 Å², with an electrode strained by up to 2%.", "r²SCAN+rVV10": 1.94, "PBEsol": 1.66, "LDA": 1.58, "RPBE": 1.79, "TASK": 2.4}, {"member": "Hf₀.₅Zr₀.₅O₂", "note": "Its cell has 79 Å², with an electrode strained by up to 3%. The film is reconstructed at the face that the polarisation points towards, which can move a barrier by several tenths of an eV.", "r²SCAN+rVV10": 1.57, "PBEsol": 1.33, "LDA": 1.27, "RPBE": 1.39, "TASK": 1.89}, {"member": "ZrO₂", "note": "Its cell has 80 Å², with an electrode strained by up to 3%. The film is reconstructed at the face that the polarisation points towards, which can move a barrier by several tenths of an eV.", "r²SCAN+rVV10": 1.42, "PBEsol": 1.18, "LDA": 1.14, "RPBE": 1.23, "TASK": 1.7}], "agreement": {"margin": 0.05, "all methods": {"on_each_member's_sign": {"agree": 3, "disagree": 0}, "on_each_pair's_order": {"agree": 3, "disagree": 0}}, "PBEsol against r²SCAN+rVV10": {"on_each_member's_sign": {"agree": 3, "disagree": 0}, "on_each_pair's_order": {"agree": 3, "disagree": 0}, "mean_difference": -0.253, "mean_absolute_difference_as_percent_of_the_mean_size": 15.4, "mean_absolute_difference_in_changes_between_members_as_percent_of_their_mean_size": 7.7}, "LDA against r²SCAN+rVV10": {"on_each_member's_sign": {"agree": 3, "disagree": 0}, "on_each_pair's_order": {"agree": 3, "disagree": 0}, "mean_difference": -0.313, "mean_absolute_difference_as_percent_of_the_mean_size": 19.1, "mean_absolute_difference_in_changes_between_members_as_percent_of_their_mean_size": 15.4}, "RPBE against r²SCAN+rVV10": {"on_each_member's_sign": {"agree": 3, "disagree": 0}, "on_each_pair's_order": {"agree": 3, "disagree": 0}, "mean_difference": -0.173, "mean_absolute_difference_as_percent_of_the_mean_size": 10.5, "mean_absolute_difference_in_changes_between_members_as_percent_of_their_mean_size": 7.7}, "TASK against r²SCAN+rVV10": {"on_each_member's_sign": {"agree": 3, "disagree": 0}, "on_each_pair's_order": {"agree": 3, "disagree": 0}, "mean_difference": 0.353, "mean_absolute_difference_as_percent_of_the_mean_size": 21.5, "mean_absolute_difference_in_changes_between_members_as_percent_of_their_mean_size": 34.6}}}, {"quantity": "the upward polarisation in the film's middle, as a share of the bulk's at the same strain, after relaxing from the upward state", "methods_and_checks": ["Each is a shorted, periodic stack at 0 K, relaxed in r²SCAN+rVV10 in VASP from one domain, with interfaces that the learned potential PET-MAD proposed. The other methods are single points on that structure. The electrodes are strained onto the film, by amounts and in cells that can differ between members. An alloy is one ordered arrangement. A stack with an electrode of pure Fe, Co or Ni has collinear spin, and any other has no spin, even if it's magnetic. The barriers' changes on switching also miss our mark. Eight are a mean of 0.7 eV (130%) from measured ones, which is worse than guessing no change. SrRuO₃'s screening length on BaTiO₃ is 2.1 and 3.4 times two measured ones. An electrode twice as thick moved two stacks' changes by 0.05 eV (14 and 10%). Faces of nearly the same energy can have very different barriers, and the search can miss a lower one. Between HfO₂, Hf₀.₅Zr₀.₅O₂ and ZrO₂ on one electrode, beyond the usual shift between those films, 30% of the barriers differed by over 0.25 eV (14% of their mean), and the worst by 2.5 eV, which can reverse the change on switching. So such a difference may come from the face that was found, and not from the film or electrode."], "members": [{"member": "HfO₂", "note": "Its cell has 79 Å², with an electrode strained by up to 2%.", "r²SCAN+rVV10": 1.05}, {"member": "Hf₀.₅Zr₀.₅O₂", "note": "Its cell has 79 Å², with an electrode strained by up to 3%. The film is reconstructed at the face that the polarisation points towards, which can move a barrier by several tenths of an eV.", "r²SCAN+rVV10": 0.98}, {"member": "ZrO₂", "note": "Its cell has 80 Å², with an electrode strained by up to 3%. The film is reconstructed at the face that the polarisation points towards, which can move a barrier by several tenths of an eV.", "r²SCAN+rVV10": 0.98}]}, {"quantity": "the top electrode's electron barrier with the polarisation pointing away from it, less that with it pointing towards it, in eV", "methods_and_checks": ["Each is a shorted, periodic stack at 0 K, relaxed in r²SCAN+rVV10 in VASP from one domain, with interfaces that the learned potential PET-MAD proposed. The other methods are single points on that structure. The electrodes are strained onto the film, by amounts and in cells that can differ between members. An alloy is one ordered arrangement. A stack with an electrode of pure Fe, Co or Ni has collinear spin, and any other has no spin, even if it's magnetic. A barrier is the distance from the Fermi level to the film's band edge, extrapolated to its outermost cations along the straight line of the electrostatic potential at its middle's atoms, whose slope is the field. In a polar (001) fluorite that line is fitted with a tail from each face, which falls to 31% a plane, so its field is the one that the middle would have without the faces' distortions. A cubic electrode on a perovskite starts from one registry in both polarities, and otherwise each polarity has its own lowest interfaces. A change in their bonding can outweigh the imperfect screening, and reverse the sign. The barriers' changes on switching also miss our mark. Eight are a mean of 0.7 eV (130%) from measured ones, which is worse than guessing no change. SrRuO₃'s screening length on BaTiO₃ is 2.1 and 3.4 times two measured ones. An electrode twice as thick moved two stacks' changes by 0.05 eV (14 and 10%). Faces of nearly the same energy can have very different barriers, and the search can miss a lower one. Between HfO₂, Hf₀.₅Zr₀.₅O₂ and ZrO₂ on one electrode, beyond the usual shift between those films, 30% of the barriers differed by over 0.25 eV (14% of their mean), and the worst by 2.5 eV, which can reverse the change on switching. So such a difference may come from the face that was found, and not from the film or electrode."], "members": [{"member": "HfO₂", "note": "Its cell has 79 Å², with an electrode strained by up to 2%.", "r²SCAN+rVV10": -0.44, "PBEsol": -0.42, "LDA": -0.42, "RPBE": -0.43, "TASK": -0.47}, {"member": "Hf₀.₅Zr₀.₅O₂", "note": "Its cell has 79 Å², with an electrode strained by up to 3%. The film is reconstructed at the face that the polarisation points towards, which can move a barrier by several tenths of an eV.", "r²SCAN+rVV10": 0.08, "PBEsol": 0.07, "LDA": 0.07, "RPBE": 0.06, "TASK": 0.08}, {"member": "ZrO₂", "note": "Its cell has 80 Å², with an electrode strained by up to 3%. The film is reconstructed at the face that the polarisation points towards, which can move a barrier by several tenths of an eV.", "r²SCAN+rVV10": 0.03, "PBEsol": 0.02, "LDA": 0.03, "RPBE": 0.02, "TASK": 0.02}], "agreement": {"margin": 0.05, "all methods": {"on_each_member's_sign": {"agree": 2, "disagree": 0, "too_close_to_tell": 1}, "on_each_pair's_order": {"agree": 2, "disagree": 0, "too_close_to_tell": 1}}, "PBEsol against r²SCAN+rVV10": {"on_each_member's_sign": {"agree": 2, "disagree": 0, "too_close_to_tell": 1}, "on_each_pair's_order": {"agree": 2, "disagree": 0, "too_close_to_tell": 1}, "mean_difference": 0.0, "mean_absolute_difference_as_percent_of_the_mean_size": 7.3, "mean_absolute_difference_in_changes_between_members_as_percent_of_their_mean_size": 5.8}, "LDA against r²SCAN+rVV10": {"on_each_member's_sign": {"agree": 2, "disagree": 0, "too_close_to_tell": 1}, "on_each_pair's_order": {"agree": 2, "disagree": 0, "too_close_to_tell": 1}, "mean_difference": 0.00333, "mean_absolute_difference_as_percent_of_the_mean_size": 5.5, "mean_absolute_difference_in_changes_between_members_as_percent_of_their_mean_size": 5.8}, "RPBE against r²SCAN+rVV10": {"on_each_member's_sign": {"agree": 2, "disagree": 0, "too_close_to_tell": 1}, "on_each_pair's_order": {"agree": 2, "disagree": 0, "too_close_to_tell": 1}, "mean_difference": -0.00667, "mean_absolute_difference_as_percent_of_the_mean_size": 7.3, "mean_absolute_difference_in_changes_between_members_as_percent_of_their_mean_size": 5.8}, "TASK against r²SCAN+rVV10": {"on_each_member's_sign": {"agree": 2, "disagree": 0, "too_close_to_tell": 1}, "on_each_pair's_order": {"agree": 2, "disagree": 0, "too_close_to_tell": 1}, "mean_difference": -0.0133, "mean_absolute_difference_as_percent_of_the_mean_size": 7.3, "mean_absolute_difference_in_changes_between_members_as_percent_of_their_mean_size": 5.8}}}, {"quantity": "the top electrode's effective screening length, in Å", "methods_and_checks": ["Each is a shorted, periodic stack at 0 K, relaxed in r²SCAN+rVV10 in VASP from one domain, with interfaces that the learned potential PET-MAD proposed. The other methods are single points on that structure. The electrodes are strained onto the film, by amounts and in cells that can differ between members. An alloy is one ordered arrangement. A stack with an electrode of pure Fe, Co or Ni has collinear spin, and any other has no spin, even if it's magnetic. A barrier is the distance from the Fermi level to the film's band edge, extrapolated to its outermost cations along the straight line of the electrostatic potential at its middle's atoms, whose slope is the field. In a polar (001) fluorite that line is fitted with a tail from each face, which falls to 31% a plane, so its field is the one that the middle would have without the faces' distortions. The effective screening length is ε₀ times the barrier's change on switching, over the displacement field's. A cubic electrode on a perovskite starts from one registry in both polarities, and otherwise each polarity has its own lowest interfaces. A change in their bonding can outweigh the imperfect screening, and reverse the sign. The barriers' changes on switching also miss our mark. Eight are a mean of 0.7 eV (130%) from measured ones, which is worse than guessing no change. SrRuO₃'s screening length on BaTiO₃ is 2.1 and 3.4 times two measured ones. An electrode twice as thick moved two stacks' changes by 0.05 eV (14 and 10%). Faces of nearly the same energy can have very different barriers, and the search can miss a lower one. Between HfO₂, Hf₀.₅Zr₀.₅O₂ and ZrO₂ on one electrode, beyond the usual shift between those films, 30% of the barriers differed by over 0.25 eV (14% of their mean), and the worst by 2.5 eV, which can reverse the change on switching. So such a difference may come from the face that was found, and not from the film or electrode."], "members": [{"member": "HfO₂", "note": "Its cell has 79 Å², with an electrode strained by up to 2%.", "r²SCAN+rVV10": -0.033}, {"member": "Hf₀.₅Zr₀.₅O₂", "note": "Its cell has 79 Å², with an electrode strained by up to 3%. The film is reconstructed at the face that the polarisation points towards, which can move a barrier by several tenths of an eV.", "r²SCAN+rVV10": 0.007}, {"member": "ZrO₂", "note": "Its cell has 80 Å², with an electrode strained by up to 3%. The film is reconstructed at the face that the polarisation points towards, which can move a barrier by several tenths of an eV.", "r²SCAN+rVV10": 0.002}]}, {"quantity": "the field along the polarisation, in MV/cm", "methods_and_checks": ["Each is a shorted, periodic stack at 0 K, relaxed in r²SCAN+rVV10 in VASP from one domain, with interfaces that the learned potential PET-MAD proposed. The other methods are single points on that structure. The electrodes are strained onto the film, by amounts and in cells that can differ between members. An alloy is one ordered arrangement. A stack with an electrode of pure Fe, Co or Ni has collinear spin, and any other has no spin, even if it's magnetic. A barrier is the distance from the Fermi level to the film's band edge, extrapolated to its outermost cations along the straight line of the electrostatic potential at its middle's atoms, whose slope is the field. In a polar (001) fluorite that line is fitted with a tail from each face, which falls to 31% a plane, so its field is the one that the middle would have without the faces' distortions. A cubic electrode on a perovskite starts from one registry in both polarities, and otherwise each polarity has its own lowest interfaces. A change in their bonding can outweigh the imperfect screening, and reverse the sign. The barriers' changes on switching also miss our mark. Eight are a mean of 0.7 eV (130%) from measured ones, which is worse than guessing no change. SrRuO₃'s screening length on BaTiO₃ is 2.1 and 3.4 times two measured ones. An electrode twice as thick moved two stacks' changes by 0.05 eV (14 and 10%). Faces of nearly the same energy can have very different barriers, and the search can miss a lower one. Between HfO₂, Hf₀.₅Zr₀.₅O₂ and ZrO₂ on one electrode, beyond the usual shift between those films, 30% of the barriers differed by over 0.25 eV (14% of their mean), and the worst by 2.5 eV, which can reverse the change on switching. So such a difference may come from the face that was found, and not from the film or electrode."], "members": [{"member": "HfO₂", "note": "Its cell has 79 Å², with an electrode strained by up to 2%.", "r²SCAN+rVV10": 2.49, "PBEsol": 2.42, "LDA": 2.42, "RPBE": 2.43, "TASK": 2.66}, {"member": "Hf₀.₅Zr₀.₅O₂", "note": "Its cell has 79 Å², with an electrode strained by up to 3%. The film is reconstructed at the face that the polarisation points towards, which can move a barrier by several tenths of an eV.", "r²SCAN+rVV10": -0.45, "PBEsol": -0.38, "LDA": -0.38, "RPBE": -0.37, "TASK": -0.48}, {"member": "ZrO₂", "note": "Its cell has 80 Å², with an electrode strained by up to 3%. The film is reconstructed at the face that the polarisation points towards, which can move a barrier by several tenths of an eV.", "r²SCAN+rVV10": -0.15, "PBEsol": -0.09, "LDA": -0.15, "RPBE": -0.09, "TASK": -0.13}], "agreement": {"margin": 0.3, "all methods": {"on_each_member's_sign": {"agree": 2, "disagree": 0, "too_close_to_tell": 1}, "on_each_pair's_order": {"agree": 2, "disagree": 0, "too_close_to_tell": 1}}, "PBEsol against r²SCAN+rVV10": {"on_each_member's_sign": {"agree": 2, "disagree": 0, "too_close_to_tell": 1}, "on_each_pair's_order": {"agree": 2, "disagree": 0, "too_close_to_tell": 1}, "mean_difference": 0.02, "mean_absolute_difference_as_percent_of_the_mean_size": 6.5, "mean_absolute_difference_in_changes_between_members_as_percent_of_their_mean_size": 4.8}, "LDA against r²SCAN+rVV10": {"on_each_member's_sign": {"agree": 2, "disagree": 0, "too_close_to_tell": 1}, "on_each_pair's_order": {"agree": 2, "disagree": 0, "too_close_to_tell": 1}, "mean_difference": 0.0, "mean_absolute_difference_as_percent_of_the_mean_size": 4.5, "mean_absolute_difference_in_changes_between_members_as_percent_of_their_mean_size": 4.8}, "RPBE against r²SCAN+rVV10": {"on_each_member's_sign": {"agree": 2, "disagree": 0, "too_close_to_tell": 1}, "on_each_pair's_order": {"agree": 2, "disagree": 0, "too_close_to_tell": 1}, "mean_difference": 0.0267, "mean_absolute_difference_as_percent_of_the_mean_size": 6.5, "mean_absolute_difference_in_changes_between_members_as_percent_of_their_mean_size": 4.8}, "TASK against r²SCAN+rVV10": {"on_each_member's_sign": {"agree": 2, "disagree": 0, "too_close_to_tell": 1}, "on_each_pair's_order": {"agree": 2, "disagree": 0, "too_close_to_tell": 1}, "mean_difference": 0.0533, "mean_absolute_difference_as_percent_of_the_mean_size": 7.1, "mean_absolute_difference_in_changes_between_members_as_percent_of_their_mean_size": 6.8}}}]}